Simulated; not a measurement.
{"formula": "C8H12CoN2O4S", "space_group": "Pmc2_1", "property": "surface energy and band edges", "of": {"face": "(1 1 0)", "termination": "H (out of C2H), with H (out of CoH2) at 0.37 Å, N at 0.58 Å, C (out of C4H) at 0.92 Å, H2O at 1.25 Å, H at 1.39 Å, half a plane of C4H2O2 at 1.97 Å, O at 2.17 Å, S at 2.26 Å, C3H (out of C4H) at 2.90 Å, H at 3.28 Å, CoH (out of CoH2) at 3.39 Å, H3NO at 3.57 Å, 2 C (out of C2H) at 3.84 Å and C2H at 4.31 Å beneath it as cut"}, "method": {"name": "r²SCAN+rVV10 on a slab", "program": "dft"}, "notes": ["The cut isn't flat, but goes round some atoms.", "The cut breaks 3.5 Co–O (2.22 Å) and 1.8 N–Co (2.08 Å) bonds per nm², besides 3.5 H···O (2.06 to 2.30 Å) hydrogen bonds, for the two new faces together.", "The slab is bare and stoichiometric. A learned potential (PET-OMat) chose its cut and starting positions, from which r²SCAN+rVV10 relaxed it, with its middle held.", "The remaining notes are on the crystal's structure and ground state.", "Without a U, the gap in r²SCAN+rVV10 of a compound with moments on an open d shell can be several times too narrow.", "r²SCAN+rVV10 can choose the wrong magnetic order, or give one to a crystal that really has none."], "caution": "Some of these results are doubtful; see the notes after them.", "values": {"surface_energy_J_per_m2": null, "ionisation_energy_eV": null, "electron_affinity_eV": null}, "structure": {"cell": {"a": 10.743, "b": 4.759, "c": 9.691}, "sites": [["N", "4c", 0.3452, 0.045, 0], ["H", "2a", 0, 0.1376, 0.359], ["H", "2a", 0, 0.3933, 0.7125], ["H", "4c", 0.1997, 0.4199, 0.127], ["H", "4c", 0.215, 0.219, 0.4065], ["H", "4c", 0.2448, 0.0963, 0.8196], ["H", "4c", 0.335, 0.0146, 0.6002], ["H", "4c", 0.3685, 0.2528, 0.0042], ["Co", "2b", 0.5, 0.151, 0.4141], ["C", "2a", 0, -0.0292, 0.4356], ["C", "2a", 0, 0.4443, 0.1338], ["C", "4c", 0.1133, 0.131, 0.9839], ["C", "4c", 0.1129, 0.3405, 0.0846], ["C", "4c", 0.2295, 0.0059, 0.9221], ["O", "2b", 0.5, 0.106, 0.7448], ["O", "2b", 0.5, 0.4644, 0.5735], ["O", "4c", 0.3892, 0.4549, 0.2903], ["S", "2b", 0.5, 0.4148, 0.7249]], "relaxed_in": "r²SCAN+rVV10", "starting_structure": "a measured one from the Crystallography Open Database", "slab": {"atoms": 280, "thickness_A": 21.8, "surface_cell": {"a": 9.69, "b": 11.75, "gamma": 90.0}}}, "ground_state": {"method": "r²SCAN+rVV10", "program": "dft", "energy_above_hull_meV_per_atom": 163, "magnetic_order": "ferromagnetic", "kind_of_order_is_decided_in_this_method": false}, "notes_on_the_results": {"notes": ["Those differ slightly, which adds to the error of any difference between the runs, and can by itself fail a check.", "More than 3.5 Å below the face, neighbouring atoms move 0.9 Å against each other as the slab relaxes, so it may no longer be a piece of this crystal. So its figures are unreliable, and none is given as a value.", "The remaining notes are on the crystal's structure and ground state.", "The magnetic order is undecided, since the lowest states are too close to rank with confidence."], "on_the_method": {"known_error": "None applies, since it gives no value."}}, "run_times": {"this_property": ["The learned potential PET-OMat, first guess at the structure, which DFT may not use (56 atoms): 18 s on 4 vCPUs (AMD EPYC).", "The learned potential PET-OMat, screening and relaxations of candidate slabs, 7 runs: from 10 s (at most 96 atoms) to 35 min (at most 200 atoms, 9 faces) on 16 vCPUs, summing to 62 min.", "r²SCAN+rVV10 relaxation in a fixed cell, 7 runs (spin-polarised, cell with vacuum): from 59 s (56 atoms, 8 k-points, 9 steps) to 11 min (280 atoms, 4 k-points, 17 steps) on 16 vCPUs (AMD EPYC), summing to 34 min.", "r²SCAN+rVV10 single point, 14 runs (spin-polarised): from 28 s (56 atoms, 45 k-points) to 6.7 min (56 atoms, 576 k-points) on 16 vCPUs (AMD EPYC), summing to 30 min.", "r²SCAN+rVV10 single point (280 atoms, 36 k-points, spin-polarised, cell with vacuum): 19 min on 32 vCPUs (Intel Xeon).", "r²SCAN+rVV10 single point with band energies, 4 runs (spin-polarised): from 23 s (56 atoms, 20 k-points, bands at 1 k-point) to 11 min (280 atoms, 6 k-points, bands at 12 k-points, cell with vacuum) on 16 vCPUs (AMD EPYC), summing to 21 min.", "HSE06 single point, 2 runs (56 atoms, spin-polarised): 2.0 min (20 k-points) and 2.7 min (6 k-points, cell with vacuum) on 16 vCPUs (AMD EPYC).", "r²SCAN+rVV10 single point, with its SCF unconverged (280 atoms, 4 k-points, spin-polarised, cell with vacuum): 30 min on 32 vCPUs (AMD EPYC).", "r²SCAN+rVV10 single point (280 atoms, 4 k-points, spin-polarised, cell with vacuum): 2.2 h on 32 vCPUs (AMD EPYC).", "Together these used 138 vCPU-hours.", "These runs were for 5 cuts of its faces together."]}}